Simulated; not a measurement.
{"material": "amorphous SiO₂/largely crystalline HfO₂ with an oxide layer of 75% Y and 25% Li", "family": "dipole layers between amorphous silica and largely crystalline hafnia", "design": {"dopant": "Li", "codopant": "Y", "share": 75}, "added_cations_1e14_per_cm2": {"Li": 1.81, "Y": 5.44}, "method": "Learned potentials made this structure. NEP89 quenched the two films, and PET-MAD relaxed them, and then, with every mass set to 25 u, melted the middle of the stack at 5000 K, held it at 3200 K for 4.5 ps, cooled it to 1400 K in 9 ps and then to 100 K, and relaxed it. r²SCAN at 500 eV (PAW, Γ point, dipole correction) then relaxed it for up to 12 steps, towards 0.12 eV/Å. Atoms tagged 0 stayed where the potentials put them, and those tagged 2 moved as one body. The undoped stacks' and crystalline oxides' values were calculated beforehand in the DFT code, with the same PAW files. A threshold shift is the vacuum step of a blank, which is the same stack with a layer of HfO₂, less this stack's.", "check_against_measurements": "This method missed its check: for six elements, differences between mean shifts were 0.32 V off, where 0.25 was allowed and predicting no change gives 0.44. That supports a large change's direction, and not its size. The other quantities are unchecked. No measured shift was compared for Li. Measured with Y alone, in other stacks: −0.14 V for 0.1 nm of its oxide, and −0.22 V for 0.7 nm (Zheng et al., IEEE Transactions on Electron Devices, 2022).", "limits": "There is no silicon channel, gate metal or fixed charge, and the layer was put at the interface by hand. The potentials have no explicit long-range electrostatics. PET-MAD's energies favour large dipoles more than r²SCAN's do, so it probably exaggerates differences between layers. The slab's free faces can set its gap. The melt's height is fixed by an assumed volume for each oxide, which the added thickness mostly repeats.", "note": "This is one small glass. Its step scatters from glass to glass by 0.6 to 1.2 V, depending on the layer, so only the mean of many is a prediction. A state's shares are as the DFT code divides it among the atoms, and another division would give other shares.", "zero_of_the_shifts": "The blank only adds HfO₂ to HfO₂, which should shift nothing, yet its vacuum step lies 0.26 ± 0.05 V from that of the stack with no layer, for an unknown cause. So the zero of these shifts is unsure by about that much, and those from the blank were mostly more negative than the measured ones.", "threshold_shift_of_all_cells_V": {"mean": -0.529, "standard_error": 0.073, "cells": 128, "mean_from_the_stack_with_no_layer": -0.265}, "r2SCAN": {"vacuum_step_hafnia_less_silica_eV": -2.28, "slab_gap_eV": 3.592, "highest_filled_state_shares": {"O": 0.93, "Si": 0.04, "Hf": 0.01, "Y": 0.0, "Li": 0.02}, "lowest_empty_state_shares": {"O": 0.39, "Si": 0.0, "Hf": 0.61, "Y": 0.0, "Li": 0.0}, "threshold_shift_V": 0.941, "largest_force_left_eV_per_angstrom": 0.061, "dopants": {"Li": {"effective_coordination_number": 2.99, "oxygen_bond_angstrom": 1.855, "share_of_its_oxygens_on_Si": 0.67, "share_of_its_oxygens_on_Hf": 0.5}, "Y": {"effective_coordination_number": 4.89, "oxygen_bond_angstrom": 2.244, "share_of_its_oxygens_on_Si": 0.54, "share_of_its_oxygens_on_Hf": 0.54}}, "Si_O_Si_bridges": 41, "oxygens_on_one_Si": 14, "O_O_bonds": 0}, "structure_from_the_learned_potentials": {"cell_angstrom": [10.5, 10.5, 29.0], "elements": "O Si O O O O Si O O O Si O O O Si O O Si O Si O Si O O O Si O Si Si O Si Si O O O O Si O O O O O Si O O O O O Si Si Si Si O O O O O O O O Si O O Si Si Si O O Si O Si O Hf O O O Hf Hf Hf O O O Hf Hf O O O Hf Hf O O Hf O O O O Hf O O Hf Hf Hf O O O O O O Hf O Hf O O O O O Hf O Hf Hf O Hf O Hf O O O O O O Hf O Hf O O O O O Hf Hf O O O O O Y Y O O O Y Li O Li O O O Y O Y Y O", "tags": "101011110110010110111010100010111101110000100001001010100100000101101100222222211122122112121111122112221122211121212121212121212211221212111211111111111111111111", "positions_angstrom": [[10.102, 7.473, 14.775], [9.276, 6.598, 8.915], [1.562, 9.873, 10.749], [2.996, 5.014, 5.198], [7.937, 1.216, 11.543], [8.911, 1.647, 14.102], [0.98, 7.683, 15.611], [9.276, 0.935, 18.271], [1.563, 6.036, 6.929], [8.677, 6.191, 10.355], [0.244, 0.301, 10.938], [9.256, 2.443, 7.482], [2.486, 1.594, 8.922], [7.662, 9.875, 13.422], [8.118, 1.306, 7.371], [9.558, 0.11, 9.835], [4.262, 4.809, 12.295], [5.619, 5.34, 8.469], [4.074, 0.342, 11.388], [3.164, 9.64, 10.621], [9.726, 4.75, 14.816], [3.418, 9.474, 7.452], [1.76, 4.683, 13.107], [8.483, 7.932, 8.396], [5.152, 1.02, 13.669], [4.455, 5.193, 5.9], [5.246, 6.572, 5.538], [1.819, 4.564, 6.265], [8.634, 0.596, 12.913], [4.248, 5.209, 7.558], [4.404, 1.611, 12.352], [1.58, 2.701, 9.752], [5.321, 2.645, 11.472], [0.9, 6.496, 16.739], [0.328, 7.123, 8.861], [7.043, 4.617, 11.858], [4.735, 1.027, 15.321], [2.49, 3.765, 10.591], [0.644, 3.569, 8.769], [4.739, 2.2, 7.615], [10.146, 8.079, 6.487], [4.772, 8.794, 6.876], [7.711, 6.129, 11.666], [6.522, 4.073, 7.95], [7.016, 1.912, 6.337], [3.622, 9.763, 9.054], [6.17, 6.789, 7.996], [7.047, 9.638, 10.223], [5.922, 2.996, 6.858], [5.887, 7.631, 6.623], [7.933, 0.432, 10.076], [8.675, 8.676, 6.971], [10.114, 0.043, 12.411], [8.685, 10.321, 7.02], [0.734, 1.861, 10.845], [0.257, 4.085, 6.162], [2.465, 3.141, 6.786], [6.468, 7.111, 11.658], [2.119, 8.528, 7.305], [7.323, 1.287, 8.786], [10.026, 3.853, 7.615], [3.101, 0.407, 6.719], [5.366, 3.873, 5.598], [5.558, 4.25, 11.376], [0.922, 7.451, 7.368], [9.099, 6.152, 14.463], [8.687, 6.361, 12.93], [9.201, 5.213, 8.016], [2.794, 3.958, 12.177], [5.292, 5.038, 9.994], [3.167, 1.871, 7.467], [7.318, 8.254, 6.133], [9.626, 2.555, 22.273], [8.271, 9.559, 23.733], [3.02, 6.055, 23.743], [8.271, 6.054, 23.735], [9.639, 6.054, 22.266], [6.969, 4.302, 23.372], [9.639, 9.556, 22.264], [6.656, 8.054, 17.5], [6.749, 0.762, 18.002], [9.275, 9.54, 20.009], [1.724, 7.805, 23.373], [6.976, 7.806, 23.364], [1.125, 8.118, 19.154], [8.212, 0.819, 21.783], [5.821, 2.557, 23.801], [0.176, 2.461, 18.397], [7.862, 7.781, 19.6], [2.963, 4.297, 21.792], [7.828, 6.579, 15.456], [1.716, 0.807, 23.38], [8.81, 9.732, 16.44], [6.663, 9.442, 19.762], [4.462, 4.364, 17.954], [3.172, 1.137, 15.449], [5.355, 9.543, 18.074], [0.568, 2.555, 23.802], [5.492, 4.303, 21.988], [5.639, 2.525, 18.084], [3.362, 4.327, 19.667], [4.386, 6.055, 22.27], [0.243, 4.303, 21.99], [5.831, 6.06, 23.793], [9.402, 6.114, 20.206], [9.456, 2.551, 20.142], [2.975, 7.807, 21.789], [5.49, 0.809, 21.988], [4.374, 2.556, 22.28], [2.193, 5.724, 18.731], [2.924, 0.977, 19.622], [4.178, 6.112, 20.228], [5.832, 9.554, 23.794], [3.956, 7.99, 17.901], [5.501, 7.807, 21.976], [6.899, 2.582, 19.808], [6.969, 0.808, 23.372], [7.028, 5.967, 19.255], [4.386, 9.557, 22.272], [10.252, 9.594, 18.03], [3.012, 2.558, 23.761], [3.022, 7.726, 19.603], [8.213, 4.296, 21.784], [8.142, 4.235, 19.549], [0.579, 6.059, 23.797], [3.865, 9.585, 20.037], [3.02, 9.558, 23.744], [4.305, 2.541, 20.106], [0.242, 0.81, 21.989], [2.961, 0.819, 21.794], [2.952, 5.689, 16.574], [4.184, 0.878, 18.127], [1.718, 4.302, 23.379], [8.263, 2.557, 23.752], [1.3, 0.487, 18.501], [0.253, 7.806, 21.98], [5.329, 8.263, 13.876], [8.226, 7.807, 21.779], [7.879, 0.74, 19.721], [0.209, 6.274, 18.64], [9.298, 7.676, 18.124], [0.578, 9.552, 23.796], [5.711, 2.167, 16.033], [2.186, 4.094, 16.018], [1.913, 2.874, 19.351], [6.896, 8.744, 15.161], [0.752, 3.296, 14.662], [3.701, 8.362, 11.461], [2.374, 7.219, 14.947], [10.375, 2.285, 16.453], [5.923, 9.154, 11.924], [8.951, 7.82, 16.38], [5.37, 10.113, 16.014], [2.208, 0.091, 16.503], [9.896, 4.392, 18.366], [4.647, 5.918, 15.568], [0.989, 9.097, 16.393], [6.316, 5.796, 17.023], [7.242, 3.808, 17.645], [3.922, 6.859, 13.417], [8.326, 1.384, 16.188], [3.072, 2.446, 12.773]]}, "structure_after_r2SCAN": {"cell_angstrom": [10.5, 10.5, 29.0], "elements": "O Si O O O O Si O O O Si O O O Si O O Si O Si O Si O O O Si O Si Si O Si Si O O O O Si O O O O O Si O O O O O Si Si Si Si O O O O O O O O Si O O Si Si Si O O Si O Si O Hf O O O Hf Hf Hf O O O Hf Hf O O O Hf Hf O O Hf O O O O Hf O O Hf Hf Hf O O O O O O Hf O Hf O O O O O Hf O Hf Hf O Hf O Hf O O O O O O Hf O Hf O O O O O Hf Hf O O O O O Y Y O O O Y Li O Li O O O Y O Y Y O", "tags": "101011110110010110111010100010111101110000100001001010100100000101101100222222211122122112121111122112221122211121212121212121212211221212111211111111111111111111", "positions_angstrom": [[10.118, 7.791, 14.574], [9.276, 6.598, 8.915], [1.579, 9.953, 10.776], [2.996, 5.014, 5.198], [8.021, 1.427, 11.449], [8.955, 1.948, 13.976], [0.99, 8.005, 15.425], [9.211, 1.314, 18.117], [1.563, 6.036, 6.929], [8.597, 6.224, 10.33], [0.287, 0.415, 10.945], [9.256, 2.443, 7.482], [2.486, 1.594, 8.922], [7.631, 10.179, 13.386], [8.118, 1.306, 7.371], [9.652, 0.246, 9.792], [4.249, 4.908, 12.274], [5.619, 5.34, 8.469], [4.095, 0.446, 11.327], [3.17, 9.724, 10.614], [9.648, 5.09, 14.708], [3.418, 9.474, 7.452], [1.695, 4.805, 12.926], [8.483, 7.932, 8.396], [5.127, 1.187, 13.612], [4.455, 5.193, 5.9], [5.246, 6.572, 5.538], [1.819, 4.564, 6.265], [8.659, 0.832, 12.849], [4.248, 5.209, 7.558], [4.39, 1.734, 12.278], [1.623, 2.748, 9.732], [5.353, 2.743, 11.434], [0.865, 6.843, 16.573], [0.328, 7.123, 8.861], [7.021, 4.752, 11.938], [4.675, 1.318, 15.23], [2.559, 3.855, 10.48], [0.644, 3.569, 8.769], [4.739, 2.2, 7.615], [10.146, 8.079, 6.487], [4.772, 8.794, 6.876], [7.619, 6.272, 11.628], [6.522, 4.073, 7.95], [7.016, 1.912, 6.337], [3.622, 9.763, 9.054], [6.17, 6.789, 7.996], [7.256, 9.675, 10.3], [5.922, 2.996, 6.858], [5.887, 7.631, 6.623], [8.032, 0.523, 10.063], [8.675, 8.676, 6.971], [10.109, 0.175, 12.398], [8.685, 10.321, 7.02], [0.811, 1.961, 10.888], [0.257, 4.085, 6.162], [2.465, 3.141, 6.786], [6.318, 7.187, 11.609], [2.119, 8.528, 7.305], [7.323, 1.287, 8.786], [10.026, 3.853, 7.615], [3.101, 0.407, 6.719], [5.366, 3.873, 5.598], [5.566, 4.346, 11.398], [0.922, 7.451, 7.368], [9.057, 6.507, 14.354], [8.59, 6.692, 12.841], [9.201, 5.213, 8.016], [2.79, 4.073, 12.075], [5.32, 5.093, 10.0], [3.167, 1.871, 7.467], [7.318, 8.254, 6.133], [9.529, 2.946, 22.105], [8.174, 9.95, 23.566], [2.924, 6.446, 23.576], [8.174, 6.445, 23.567], [9.542, 6.444, 22.098], [6.873, 4.693, 23.205], [9.542, 9.947, 22.097], [6.588, 8.411, 17.484], [6.684, 1.126, 17.863], [9.196, 9.908, 19.825], [1.627, 8.195, 23.206], [6.879, 8.196, 23.197], [1.038, 8.484, 18.994], [8.116, 1.21, 21.615], [5.724, 2.948, 23.634], [0.106, 2.834, 18.242], [7.77, 8.157, 19.388], [2.866, 4.688, 21.624], [7.838, 6.98, 15.387], [1.619, 1.198, 23.213], [8.755, 10.106, 16.308], [6.589, 9.844, 19.665], [4.394, 4.722, 17.805], [3.119, 1.465, 15.335], [5.261, 9.919, 18.007], [0.472, 2.946, 23.635], [5.395, 4.693, 21.821], [5.576, 2.889, 17.935], [3.292, 4.707, 19.508], [4.29, 6.446, 22.103], [0.146, 4.693, 21.822], [5.734, 6.451, 23.625], [9.329, 6.5, 20.033], [9.387, 2.925, 19.986], [2.878, 8.198, 21.621], [5.394, 1.2, 21.821], [4.278, 2.947, 22.112], [2.102, 6.086, 18.594], [2.846, 1.369, 19.458], [4.096, 6.496, 20.063], [5.735, 9.944, 23.627], [3.879, 8.369, 17.753], [5.405, 8.197, 21.809], [6.823, 2.964, 19.65], [6.872, 1.199, 23.204], [6.957, 6.31, 19.113], [4.289, 9.948, 22.105], [10.195, 9.964, 17.877], [2.915, 2.949, 23.594], [2.932, 8.093, 19.432], [8.116, 4.687, 21.616], [8.078, 4.608, 19.383], [0.482, 6.449, 23.629], [3.792, 9.964, 19.87], [2.923, 9.949, 23.577], [4.227, 2.926, 19.957], [0.146, 1.2, 21.822], [2.865, 1.21, 21.626], [2.89, 5.981, 16.43], [4.128, 1.271, 17.997], [1.621, 4.693, 23.212], [8.166, 2.948, 23.584], [1.239, 0.85, 18.339], [0.156, 8.196, 21.812], [5.372, 8.488, 13.829], [8.129, 8.198, 21.612], [7.813, 1.115, 19.56], [0.125, 6.645, 18.455], [9.23, 8.04, 17.925], [0.482, 9.943, 23.628], [5.659, 2.482, 15.891], [2.089, 4.42, 15.859], [1.854, 3.246, 19.172], [6.856, 9.11, 15.133], [0.619, 3.598, 14.495], [3.716, 8.468, 11.468], [2.384, 7.514, 14.785], [10.308, 2.626, 16.311], [5.943, 9.292, 11.864], [9.054, 8.244, 16.149], [5.288, 10.427, 15.956], [2.061, 0.453, 16.298], [9.831, 4.755, 18.206], [4.613, 6.173, 15.445], [0.927, 9.416, 16.221], [6.275, 6.145, 16.879], [7.189, 4.164, 17.475], [4.011, 7.043, 13.314], [8.256, 1.762, 16.038], [3.058, 2.565, 12.669]]}, "run_times": ["melt and quench of 2 cells with the learned potential PET-MAD, 64 runs (162 atoms): 1,920 to 5,790 s each on 4 vCPUs (AMD EPYC, Intel Xeon).", "r²SCAN relaxation, 128 runs (162 atoms): 92 to 1,271 s each on 16 vCPUs (AMD EPYC, Intel Xeon).", "HSE06 single point, 4 runs (162 atoms): 438 to 804 s each on 16 vCPUs (AMD EPYC, Intel Xeon)."]}